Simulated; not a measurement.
{"step": "CH3OH* → CH2OH* + H*", "face": "β-Mo₂N(001)", "about": "Part of a network of reactions for the thermal atomic layer deposition of Mo2N on itself. The slab was cut from the crystal at rev-vdW-DF2's lattice (a = 4.244, c = 7.987 Å), and is 10.3 Å thick, with its lowest 67% of atoms held and Mo and N outermost. In rev-vdW-DF2 it had the lowest surface energy of 12 endings with the film's own formula, of 8 low-index faces that aren't polar, each in its smallest cell. In rev-vdW-DF2's tests of this slab with Cl, CO and an adatom, a finer k-mesh than the energies' moved an energy of adsorption by up to 0.03 eV (1.3%), a wider cell (where the site was the same) by 0.01 eV (0.4%), and more held layers by 0.01 eV (0.6%), where the percentages are of those energies' mean size. In rev-vdW-DF2 3.5% of the bulk crystal's phonon modes are imaginary, down to 125i cm⁻¹, so it may distort, though this slab didn't. By that functional's static energies this ending would take up more N wherever the film is stable, so a lone fragment here binds to a face that would probably be partly covered. Vibrations are taken on a rigid slab, so by the reduced mass the stretch of a bond to one of its N, other than H's, can be a quarter or more too low. The film is taken to be this form of the crystal, though it may grow in another, or be amorphous.", "method": "Plane-wave PAW DFT in our DFT code. rev-vdW-DF2 made the structures and vibrations, from starts that learned potentials proposed, and r²SCAN+rVV10, optB88-vdW and RPBE are single points on those structures. optB88-vdW is close kin to rev-vdW-DF2, so their agreement shows little, and RPBE has no dispersion, so it binds large fragments too weakly. A star marks what is adsorbed. Each fragment is alone in its cell on a clean face, where a film that grows is crowded and rough. Energies are electronic, with no zero-point energy unless they say so. The slab is Mo72N36, with its lowest 72 atoms held, in a cell of 1.08 nm² by 27.5 Å, with a dipole correction. Its k-mesh is 2×2 shifted for structures and 3×3 shifted for energies, which are extrapolated from a Gaussian smearing of 0.2 eV. Each energy had a search for lower electronic states. rev-vdW-DF2's also tested for a magnet, and the other methods have spin only where it found one. Wavenumbers are with the slab held still, so by the reduced mass the stretch of a bond to one of its atoms is too low, by up to about half where that atom is much the lighter. Reactants and products are each at their lowest found, and apart, from runs that aren't among those timed here. Free molecules and solids were relaxed in rev-vdW-DF2 too, in cells and meshes of their own, and each method has one cutoff for them and the slab. Atoms count as bonded within 1.22 times the sum of their covalent radii plus 0.1 Å, and hollows of different stacking aren't told apart.", "search": "The learned potential PET-MAD began 18 scans and 40 guesses with the bonds half made, and refined the lowest, which it also tried at 24 other places. Another learned potential climbed from 32 copies of the lowest tops. DFT tried 5 of the lowest paths, and a lower one may exist. Moves between sites and conformers are taken to be faster than the step. One calculator jumped between all these structures, which is the likely cause of any warning on its trajectory's energy.", "known_errors": ["Against 15 barriers of small molecules on Ru, Rh, Ir and NiAl, derived from measurements (three are those of functionals that match molecular beams, one of them RPBE), the mean absolute error was 0.41 eV (46% of the mean size) in rev-vdW-DF2, 0.50 (55%) in r²SCAN+rVV10, 0.35 (39%) in optB88-vdW and 0.16 (18%) in RPBE. On average rev-vdW-DF2 put the 7 from the gas 0.56 eV (77%) too low, the 5 splittings on the surface 0.29 eV (31%) too low and the 3 recombinations 0.28 eV (22%) too high. In rev-vdW-DF2, 29 differences between them of over 0.2 eV (0.87 on average) were 58% off, and 86% had the right sign. So rev-vdW-DF2 missed our pass mark (0.2 eV and 25%, with differences under 50% off and 85% right in sign). RPBE met it. Trends between faces are barely tested. No measured case had a halogen, a precursor or a large ligand, or was on Mo or a silicide.", "A random 162 steps were searched again on PET-MAD alone, about three times as hard and from another seed. In rev-vdW-DF2 its top was over 0.1 eV lower (about 14% of a typical barrier) in 24, and that much higher in 11. Only 10 of the lower ones were converged saddles that lead to the products, and those were at most 0.5 eV lower.", "As a test of the program alone, VASP made r²SCAN+rVV10 single points on the same structures for 1099 steps of smaller fragments without spin. Its barriers differed from our DFT code's by a mean 0.004 eV (0.6% of their mean size), and by at most 0.03."], "outcome": "The top is a saddle that was converged on DFT's forces, with a negative curvature along its mode. DFT relaxations from its two sides gave the structures before and after it. Those could stop at 0.05 eV/Å, so either may be a shelf and no true minimum.", "top_above_the_reactants_eV": {"rev-vdW-DF2": 0.81, "r²SCAN+rVV10": 0.82, "optB88-vdW": 0.89, "RPBE": 1.05, "range": "0.24 eV, 27% of their mean size (0.08 eV without RPBE)"}, "top_above_the_free_molecule_eV": {"rev-vdW-DF2": -0.18, "r²SCAN+rVV10": -0.28, "optB88-vdW": -0.14, "RPBE": 0.72, "range": "1.00 eV, 303% of their mean size (0.14 eV without RPBE)", "signs": "differ, but only by RPBE's"}, "reaction_energy_eV": {"rev-vdW-DF2": -0.18, "r²SCAN+rVV10": -0.21, "optB88-vdW": -0.11, "RPBE": 0.09, "range": "0.30 eV, 203% of their mean size (0.10 eV without RPBE)", "signs": "differ, but only by RPBE's"}, "rates": {"about": "By transition-state theory, at kT/h over the highest in free energy of the top and the two sides, with no tunnelling, diffusion or count of equivalent paths. Where two fragments meet, a constant is per site, and is to be multiplied by both coverages. The adsorbate's atoms vibrate harmonically on a rigid slab, with imaginary modes and those under 50 cm⁻¹ raised to that, which understates the entropy of what is loosely bound.", "°C": [200, 300, 400], "forward": {"rev-vdW-DF2_zero_point_change_to_the_top_eV": -0.16, "rev-vdW-DF2_prefactor_over_the_top_at_300_°C_per_s": "4.1e+11", "log10_rate_constant_per_s": {"rev-vdW-DF2": [4.7, 5.9, 6.8], "r²SCAN+rVV10": [4.5, 5.8, 6.7], "optB88-vdW": [3.8, 5.2, 6.2], "RPBE": [2.1, 3.8, 5.0], "range": [2.6, 2.1, 1.8], "range_without_RPBE": [0.9, 0.7, 0.6]}}, "backward": {"rev-vdW-DF2_zero_point_change_to_the_top_eV": 0.04, "rev-vdW-DF2_prefactor_over_the_top_at_300_°C_per_s": "5.7e+12", "log10_rate_constant_per_s": {"rev-vdW-DF2": [1.8, 3.7, 5.1], "r²SCAN+rVV10": [1.3, 3.3, 4.7], "optB88-vdW": [1.7, 3.7, 5.0], "RPBE": [2.1, 3.9, 5.3], "range": [0.8, 0.6, 0.6], "range_without_RPBE": [0.5, 0.4, 0.4]}}, "from_the_gas": {"about": "Of an ideal gas that is trapped at every collision, and then either leaves or takes this step, on 15 sites a nm².", "collisions_per_site_and_s_at_10_Pa": [14000.0, 13000.0, 12000.0], "log10_chance_per_collision": {"rev-vdW-DF2": [-1.7, -2.1, -2.4], "r²SCAN+rVV10": [-0.8, -1.3, -1.7], "optB88-vdW": [-2.2, -2.5, -2.7], "RPBE": [-11.3, -10.0, -9.1], "range": [10.5, 8.7, 7.4], "range_without_RPBE": [1.4, 1.2, 1.0]}}}, "in_rev-vdW-DF2": {"apart": {"CH3OH*": "O to 1 Mo", "CH2OH*": "C to 1 Mo; O to 1 Mo", "H*": "H to 4 Mo"}, "along_the_path": {"before": {"eV_against_the_top_on_the_structures_mesh": -0.8, "parting_C1–H4_Å": 1.1, "bonded": "O to 1 Mo"}, "top": {"eV_against_the_top_on_the_structures_mesh": 0.0, "parting_C1–H4_Å": 1.45, "bonded": "C to 1 Mo; H to 1 Mo; O to 1 Mo"}, "after": {"eV_against_the_top_on_the_structures_mesh": -0.83, "parting_C1–H4_Å": 2.58, "bonded": "C to 1 Mo; H to 4 Mo; O to 1 Mo"}}, "at_the_top": {"bonds_to_the_slab_Å": {"C1–Mo(s)": [2.4], "H4–Mo(s)": [1.84], "O5–Mo(s)": [2.28]}, "own_bonds_Å": {"C1–H2": 1.1, "C1–H3": 1.1, "C1–O5": 1.47, "O5–H6": 0.97}, "bader_charge_e": -0.35, "bader_charges_e": {"C1": 0.18, "H2": 0.03, "H3": 0.04, "H4": -0.09, "O5": -1.08, "H6": 0.57}, "work_function_eV": {"clean": 4.15, "with_it": 3.63}, "d_band_centre_of_the_bonded_atoms_when_clean_eV": -0.3, "largest_move_of_a_slab_atom_Å": 0.12, "wavenumbers_cm-1": "1008i 125 176 214 309 375 443 737 851 882 1065 1154 1211 1394 1546 2927 3001 3630", "structure_Å": "C1 0.00 0.00 1.99; H2 0.35 -0.63 2.81; H3 0.31 1.04 2.16; H4 0.19 -1.02 0.98; O5 -1.47 -0.07 1.91; H6 -1.85 0.55 2.55; Mo(s) 0.79 0.19 -0.27; Mo(s) -2.13 0.24 -0.24"}}, "notes": ["No barrier was sought between the gas and its adsorbed state."], "doubts": ["Some of these results are doubtful; see the notes after them."], "notes_on_the_results": {"doubts": ["CH2OH* had the program's warning on its electronic state: density in vacuum."]}, "run_times": ["a search for a fragment's poses with the learned potential PET-MAD (114 atoms): 260 s on 16 vCPUs (AMD EPYC).", "a search for a step's saddles with the learned potential PET-MAD (114 atoms): 2,695 s on 16 vCPUs (AMD EPYC).", "rev-vdW-DF2 search for a saddle and its ends in our DFT code, with the learned potential PET-MAD choosing the steps, 2 runs (114 atoms): 1,978 to 3,586 s each on 16 vCPUs (Intel Xeon).", "rev-vdW-DF2 relaxation of a slab in our DFT code (108 atoms): 56 s on 16 vCPUs (AMD EPYC).", "rev-vdW-DF2 single point on a slab in our DFT code, with a search for lower electronic states, 3 runs (108 to 114 atoms): 31 to 1,487 s each on 16 vCPUs (AMD EPYC, Intel Xeon).", "r²SCAN+rVV10 single point on a slab in our DFT code, with a search for lower electronic states, 2 runs (108 to 114 atoms): 227 to 357 s each on 16 vCPUs (AMD EPYC, Intel Xeon).", "optB88-vdW single point on a slab in our DFT code, with a search for lower electronic states, 2 runs (108 to 114 atoms): 95 to 152 s each on 16 vCPUs (AMD EPYC, Intel Xeon).", "RPBE single point on a slab in our DFT code, with a search for lower electronic states, 2 runs (108 to 114 atoms): 84 to 122 s each on 16 vCPUs (AMD EPYC, Intel Xeon).", "searches for saddles and their ends with a learned potential, and not DFT (114 atoms): 19 s on one shared H100.", "rev-vdW-DF2 force constants of an adsorbate by finite differences in our DFT code (114 atoms): 1,446 s on 16 vCPUs (Intel Xeon)."]}